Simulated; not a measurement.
{"material": "amorphous Al₀.₅Hf₀.₅O₁.₅N₀.₁₇ on Si", "family": "amorphous insulators on silicon, germanium and other cubic channels", "design": {"channel": "Si", "host": "Hf", "guest": "Al", "share": 0.5, "nitrogen": 0.1}, "what": "one periodic stack of amorphous Al₀.₅Hf₀.₅O₁.₅N₀.₁₇ and Si(001), with two interfaces", "formula": "Al23Hf23N9O83Si88", "method": "A stack is periodic, with two abrupt interfaces on Si(001), and has no native oxide, interlayer, hydrogen or fixed charge. The insulator has just enough extra anions to take the electrons of the faces' cut bonds. The insulator was melted and quenched between the faces by the learned potential PET-MAD, with every mass set to 25 u, under restraints that keep the channel whole, its back bonds free of anions, the anions apart and the film unpolarised. Then r²SCAN relaxed it for up to about eight steps at one k-point, with the channel's inner planes held, and lined up the two sides by the potentials at their atoms. The insulator's edges are medians over 6 cells of the glass alone, which PET-MAD quenched and r²SCAN relaxed. They are from PBE0 with 1/ε∞ of exact exchange, in one snapshot of PET-MAD's zero-point and 300 K vibrations. The channel's edges are HSE06's at r²SCAN's lattice, with the valence edge raised as spin–orbit coupling raises r²SCAN's. The code is our DFT code, but for the channel's lattice and spin–orbit shift and the glass's ε∞, which are VASP's.", "check_against_measurements": {"summary": "This method failed its check, against internal photoemission from one group on 12 channels and photoemission from seven groups on silicon. Between channels, a change in the insulator's conduction edge over the channel's valence edge was 0.68 eV off (root mean square), where 0.5 was allowed and predicting no change gives 0.70. A change of insulator was 0.69 eV off for electrons, against 0.64, and 0.87 for holes, against 0.92. Without silica, both were about twice as far off as predicting no change. Against internal photoemission, the conduction edges of insulators other than silica lay 0.5 eV too low on silicon, on average, and 0.5 eV too high on germanium. Barriers for holes were 0.7 eV too high on average, and Al₂O₃'s and HfO₂'s on silicon 0.9 to 2.3 eV too high. Nine of the alloy channels weren't compared, SiGe among them. The channel's gap, which the barrier for electrons subtracts, is unchecked, as are the density, the permittivity and the bonds.", "properties": {}}, "caveats": ["The potential feels no long-range field, and it sets where the ions near the interface end up, and so the interface's dipole. Melting eight pairs again in r²SCAN moved their mean barriers by up to 0.7 eV, and the standard errors leave that out.", "A stack has a gap if r²SCAN gives it over 0.3 eV at its one k-point. The others are averaged in, and the mean is unsound if they are the majority.", "By our own rule, a cell is partly crystallised if its cations' strongest Bragg peak is over half a perfect crystal's. Glassy ones have 0.15 to 0.4 of it, and some lie between.", "The hybrid's gaps of these glasses can miss those of real films by about 2 eV either way. Silica's is 9.9 eV against a measured 8.9 (Afanas'ev and Stesmans, 2000)."], "against_photoemission": "This very pair wasn't compared. In the check's Al₂Hf₂O₇ on Si, the insulator's conduction edge over the channel's valence edge is 0.76 eV below one group's measured value, and the barrier for holes is 1.77 eV above one group's measured value. Nitrogen moves the valence edge, and this design may miss by another amount.", "this_stack": {"electron_barrier_ev": 1.426, "hole_barrier_ev": 3.203, "r2scan_gap_at_one_k_point_ev": 1.192}, "mean_of_all_stacks": {"electron_barrier_ev": 1.439, "hole_barrier_ev": 3.192, "percent_with_a_gap": 100.0}, "partly_crystallised": false, "strongest_bragg_peak_of_the_cations": 0.226, "mean_atom_of_the_channel_faces": {"bonds_to_insulator_anions": 2.0, "bonds_to_insulator_cations": 0.0, "bonds_along_the_face": 0.0, "share_with_under_four_bonds": 0.0}, "largest_force_left_ev_angstrom": 0.091, "quench_ps": 13.8, "structure_from_learned_potential": {"lattice_angstrom": [[10.88, 0.0, 0.0], [0.0, 10.88, 0.0], [0.0, 0.0, 30.765]], "sites_fractional": [["Si", 0.9817, 0.9913, 0.4344], ["Si", 0.2634, 0.2834, 0.445], ["Si", 0.0284, 0.5307, 0.4427], ["Si", 0.2284, 0.744, 0.4464], ["Si", 0.5127, 0.0327, 0.4477], ["Si", 0.7283, 0.2291, 0.4399], ["Si", 0.4951, 0.4699, 0.4454], ["Si", 0.7829, 0.782, 0.4422], ["Si", 0.1256, 0.3839, 0.3982], ["Si", 0.3681, 0.1301, 0.4017], ["Si", 0.1269, 0.8749, 0.3964], ["Si", 0.383, 0.6315, 0.4059], ["Si", 0.6279, 0.374, 0.396], ["Si", 0.8688, 0.1282, 0.3941], ["Si", 0.6229, 0.8825, 0.4031], ["Si", 0.8801, 0.6315, 0.3989], ["Si", 0.0016, 0.2552, 0.3542], ["Si", 0.2527, 0.0024, 0.3546], ["Si", 0.0018, 0.751, 0.3525], ["Si", 0.258, 0.5067, 0.3558], ["Si", 0.4971, 0.2483, 0.3541], ["Si", 0.744, 0.9986, 0.3532], ["Si", 0.5016, 0.7531, 0.3575], ["Si", 0.7544, 0.5036, 0.3546], ["Si", 0.125, 0.125, 0.3094], ["Si", 0.375, 0.375, 0.3094], ["Si", 0.125, 0.625, 0.3094], ["Si", 0.375, 0.875, 0.3094], ["Si", 0.625, 0.125, 0.3094], ["Si", 0.875, 0.375, 0.3094], ["Si", 0.625, 0.625, 0.3094], ["Si", 0.875, 0.875, 0.3094], ["Si", 0.0, 0.0, 0.2652], ["Si", 0.25, 0.25, 0.2652], ["Si", 0.0, 0.5, 0.2652], ["Si", 0.25, 0.75, 0.2652], ["Si", 0.5, 0.0, 0.2652], ["Si", 0.75, 0.25, 0.2652], ["Si", 0.5, 0.5, 0.2652], ["Si", 0.75, 0.75, 0.2652], ["Si", 0.125, 0.375, 0.221], ["Si", 0.375, 0.125, 0.221], ["Si", 0.125, 0.875, 0.221], ["Si", 0.375, 0.625, 0.221], ["Si", 0.625, 0.375, 0.221], ["Si", 0.875, 0.125, 0.221], ["Si", 0.625, 0.875, 0.221], ["Si", 0.875, 0.625, 0.221], ["Si", 0.0, 0.25, 0.1768], ["Si", 0.25, 0.0, 0.1768], ["Si", 0.0, 0.75, 0.1768], ["Si", 0.25, 0.5, 0.1768], ["Si", 0.5, 0.25, 0.1768], ["Si", 0.75, 0.0, 0.1768], ["Si", 0.5, 0.75, 0.1768], ["Si", 0.75, 0.5, 0.1768], ["Si", 0.125, 0.125, 0.1326], ["Si", 0.375, 0.375, 0.1326], ["Si", 0.125, 0.625, 0.1326], ["Si", 0.375, 0.875, 0.1326], ["Si", 0.625, 0.125, 0.1326], ["Si", 0.875, 0.375, 0.1326], ["Si", 0.625, 0.625, 0.1326], ["Si", 0.875, 0.875, 0.1326], ["Si", 0.0008, 0.9974, 0.0851], ["Si", 0.2538, 0.2498, 0.0885], ["Si", 0.0035, 0.495, 0.0889], ["Si", 0.2499, 0.7508, 0.0869], ["Si", 0.4965, 0.0003, 0.09], ["Si", 0.7531, 0.25, 0.0851], ["Si", 0.5025, 0.4916, 0.0859], ["Si", 0.7529, 0.7489, 0.0888], ["Si", 0.1305, 0.373, 0.0443], ["Si", 0.3757, 0.1229, 0.0444], ["Si", 0.1303, 0.8734, 0.0385], ["Si", 0.3724, 0.6188, 0.0441], ["Si", 0.6273, 0.369, 0.0366], ["Si", 0.8804, 0.1269, 0.0389], ["Si", 0.6184, 0.8729, 0.048], ["Si", 0.8783, 0.6182, 0.0458], ["Si", 0.0398, 0.2309, 0.9962], ["Si", 0.2468, 0.0182, 0.9952], ["Si", 0.0152, 0.7216, 0.9999], ["Si", 0.2321, 0.5145, 0.9976], ["Si", 0.5135, 0.2169, 0.9946], ["Si", 0.7196, 0.0141, 0.0044], ["Si", 0.5256, 0.7182, 0.0048], ["Si", 0.7447, 0.5183, 0.9962], ["Hf", 0.3982, 0.0803, 0.8998], ["Al", 0.4616, 0.856, 0.761], ["O", 0.544, 0.0153, 0.7109], ["O", 0.4094, 0.8945, 0.5681], ["N", 0.6059, 0.9079, 0.7902], ["O", 0.7086, 0.1662, 0.5664], ["Al", 0.1694, 0.0462, 0.6046], ["Hf", 0.8046, 0.5214, 0.7873], ["O", 0.9016, 0.3464, 0.7959], ["O", 0.4732, 0.7372, 0.9568], ["O", 0.8853, 0.7762, 0.5745], ["O", 0.5567, 0.0337, 0.6281], ["O", 0.2945, 0.9491, 0.684], ["O", 0.7745, 0.2902, 0.4866], ["Hf", 0.0892, 0.4804, 0.9177], ["O", 0.0138, 0.3135, 0.9514], ["Al", 0.1682, 0.8524, 0.6707], ["Hf", 0.9555, 0.7286, 0.8314], ["O", 0.7929, 0.263, 0.8916], ["O", 0.9496, 0.0893, 0.9316], ["O", 0.3158, 0.2442, 0.8741], ["Al", 0.012, 0.0036, 0.8205], ["Hf", 0.8719, 0.1689, 0.6028], ["O", 0.1841, 0.2866, 0.7933], ["N", 0.3271, 0.9739, 0.9509], ["O", 0.7461, 0.9952, 0.8736], ["O", 0.5736, 0.424, 0.8964], ["O", 0.4526, 0.2362, 0.9451], ["O", 0.0731, 0.9393, 0.7074], ["O", 0.4249, 0.623, 0.6175], ["O", 0.8116, 0.5557, 0.6347], ["N", 0.2659, 0.4589, 0.947], ["O", 0.197, 0.707, 0.6885], ["O", 0.0244, 0.9002, 0.8701], ["Al", 0.9318, 0.0133, 0.6969], ["O", 0.4799, 0.7377, 0.7178], ["Al", 0.2124, 0.0137, 0.7332], ["O", 0.1193, 0.3738, 0.6986], ["O", 0.6208, 0.5158, 0.6839], ["O", 0.1479, 0.1306, 0.9846], ["Hf", 0.3029, 0.2349, 0.555], ["O", 0.1287, 0.6351, 0.4586], ["Al", 0.0484, 0.1031, 0.5264], ["O", 0.947, 0.1312, 0.8465], ["Hf", 0.6312, 0.8361, 0.853], ["O", 0.1338, 0.0423, 0.7844], ["O", 0.4806, 0.2142, 0.5449], ["O", 0.8223, 0.2958, 0.6458], ["Al", 0.7272, 0.5294, 0.5892], ["O", 0.7464, 0.7271, 0.4886], ["O", 0.9875, 0.6198, 0.8899], ["O", 0.1055, 0.8988, 0.62], ["N", 0.978, 0.5766, 0.7959], ["O", 0.655, 0.8907, 0.5555], ["Hf", 0.4366, 0.4429, 0.6337], ["O", 0.0659, 0.1581, 0.6303], ["O", 0.7269, 0.1586, 0.8009], ["Al", 0.7844, 0.1405, 0.8529], ["Al", 0.8577, 0.6554, 0.9215], ["Al", 0.0921, 0.2266, 0.6816], ["O", 0.556, 0.4506, 0.494], ["O", 0.7966, 0.7645, 0.8839], ["Al", 0.6131, 0.6829, 0.6901], ["O", 0.9552, 0.0245, 0.5644], ["O", 0.6214, 0.135, 0.4604], ["Hf", 0.6833, 0.943, 0.6731], ["Hf", 0.3072, 0.64, 0.8358], ["O", 0.2302, 0.2667, 0.4965], ["Al", 0.7657, 0.8565, 0.7653], ["Al", 0.9433, 0.9004, 0.6004], ["Hf", 0.3903, 0.3851, 0.9037], ["O", 0.598, 0.4809, 0.7834], ["N", 0.2583, 0.0132, 0.8616], ["O", 0.1844, 0.5126, 0.8621], ["Al", 0.5711, 0.5205, 0.8427], ["N", 0.8018, 0.5096, 0.9436], ["Hf", 0.5631, 0.0417, 0.5625], ["O", 0.725, 0.7841, 0.7129], ["Al", 0.7812, 0.4392, 0.6698], ["Hf", 0.3155, 0.6375, 0.7278], ["Hf", 0.0753, 0.4267, 0.8152], ["Hf", 0.5152, 0.7548, 0.5906], ["Al", 0.3152, 0.9402, 0.5227], ["O", 0.8844, 0.8899, 0.4537], ["N", 0.2042, 0.0592, 0.5457], ["O", 0.5346, 0.6811, 0.8493], ["O", 0.2342, 0.1665, 0.7072], ["Hf", 0.5607, 0.1027, 0.7744], ["O", 0.7921, 0.4284, 0.5511], ["O", 0.4554, 0.0046, 0.4972], ["O", 0.0366, 0.0764, 0.4723], ["N", 0.383, 0.4745, 0.7038], ["Hf", 0.6299, 0.3333, 0.5359], ["O", 0.2352, 0.5223, 0.7744], ["O", 0.7569, 0.9286, 0.9639], ["Al", 0.1861, 0.8652, 0.8657], ["O", 0.9799, 0.4614, 0.4853], ["O", 0.9665, 0.1672, 0.7135], ["Hf", 0.5456, 0.3876, 0.7301], ["O", 0.5007, 0.9169, 0.8906], ["O", 0.6091, 0.787, 0.6442], ["O", 0.1454, 0.752, 0.8258], ["O", 0.026, 0.3546, 0.8741], ["O", 0.3628, 0.0009, 0.7655], ["O", 0.107, 0.6059, 0.9799], ["O", 0.3766, 0.3802, 0.4471], ["O", 0.3584, 0.743, 0.7837], ["Hf", 0.2618, 0.3548, 0.7372], ["O", 0.3128, 0.123, 0.6155], ["O", 0.6399, 0.6261, 0.9961], ["Al", 0.7582, 0.7693, 0.5422], ["O", 0.6546, 0.6562, 0.565], ["O", 0.6208, 0.115, 0.985], ["Hf", 0.2906, 0.1353, 0.8146], ["O", 0.8026, 0.4209, 0.7266], ["N", 0.8524, 0.9955, 0.6429], ["O", 0.4249, 0.2575, 0.759], ["O", 0.9102, 0.8949, 0.796], ["O", 0.5925, 0.4251, 0.5933], ["O", 0.6511, 0.2332, 0.731], ["Al", 0.9585, 0.2266, 0.9018], ["Al", 0.3938, 0.8358, 0.9258], ["Al", 0.9007, 0.3604, 0.5159], ["O", 0.939, 0.7674, 0.9556], ["O", 0.7955, 0.997, 0.7286], ["O", 0.7421, 0.5004, 0.8494], ["O", 0.477, 0.2774, 0.667], ["O", 0.7729, 0.7105, 0.7972], ["O", 0.9754, 0.245, 0.5461], ["Al", 0.735, 0.4143, 0.8994], ["O", 0.2682, 0.821, 0.4894], ["O", 0.4088, 0.4853, 0.8465], ["Hf", 0.4159, 0.1044, 0.6691], ["Hf", 0.8766, 0.9347, 0.917], ["Hf", 0.8284, 0.2416, 0.7504], ["O", 0.4779, 0.1207, 0.8324], ["O", 0.3113, 0.3772, 0.5945], ["O", 0.2915, 0.7579, 0.89]]}, "structure_after_r2scan": {"lattice_angstrom": [[10.88, 0.0, 0.0], [0.0, 10.88, 0.0], [0.0, 0.0, 30.765]], "sites_fractional": [["Si", 0.9796, 0.9889, 0.434], ["Si", 0.2622, 0.2819, 0.4443], ["Si", 0.0273, 0.5306, 0.4424], ["Si", 0.2272, 0.7425, 0.4456], ["Si", 0.5121, 0.0319, 0.4468], ["Si", 0.7266, 0.2279, 0.439], ["Si", 0.4934, 0.468, 0.4447], ["Si", 0.7809, 0.7814, 0.4417], ["Si", 0.124, 0.3832, 0.3984], ["Si", 0.3664, 0.1289, 0.4018], ["Si", 0.1258, 0.8739, 0.3963], ["Si", 0.3826, 0.6309, 0.4061], ["Si", 0.6268, 0.3739, 0.3957], ["Si", 0.8688, 0.1274, 0.394], ["Si", 0.6216, 0.8819, 0.403], ["Si", 0.8782, 0.631, 0.3991], ["Si", 0.0013, 0.2547, 0.3538], ["Si", 0.2516, 0.0011, 0.3543], ["Si", 0.0007, 0.7499, 0.3524], ["Si", 0.2574, 0.5057, 0.3558], ["Si", 0.4963, 0.2474, 0.3539], ["Si", 0.7435, 0.9983, 0.3531], ["Si", 0.5009, 0.7522, 0.3569], ["Si", 0.7541, 0.5031, 0.3542], ["Si", 0.125, 0.125, 0.3094], ["Si", 0.375, 0.375, 0.3094], ["Si", 0.125, 0.625, 0.3094], ["Si", 0.375, 0.875, 0.3094], ["Si", 0.625, 0.125, 0.3094], ["Si", 0.875, 0.375, 0.3094], ["Si", 0.625, 0.625, 0.3094], ["Si", 0.875, 0.875, 0.3094], ["Si", 0.0, 0.0, 0.2652], ["Si", 0.25, 0.25, 0.2652], ["Si", 0.0, 0.5, 0.2652], ["Si", 0.25, 0.75, 0.2652], ["Si", 0.5, 0.0, 0.2652], ["Si", 0.75, 0.25, 0.2652], ["Si", 0.5, 0.5, 0.2652], ["Si", 0.75, 0.75, 0.2652], ["Si", 0.125, 0.375, 0.221], ["Si", 0.375, 0.125, 0.221], ["Si", 0.125, 0.875, 0.221], ["Si", 0.375, 0.625, 0.221], ["Si", 0.625, 0.375, 0.221], ["Si", 0.875, 0.125, 0.221], ["Si", 0.625, 0.875, 0.221], ["Si", 0.875, 0.625, 0.221], ["Si", 0.0, 0.25, 0.1768], ["Si", 0.25, 0.0, 0.1768], ["Si", 0.0, 0.75, 0.1768], ["Si", 0.25, 0.5, 0.1768], ["Si", 0.5, 0.25, 0.1768], ["Si", 0.75, 0.0, 0.1768], ["Si", 0.5, 0.75, 0.1768], ["Si", 0.75, 0.5, 0.1768], ["Si", 0.125, 0.125, 0.1326], ["Si", 0.375, 0.375, 0.1326], ["Si", 0.125, 0.625, 0.1326], ["Si", 0.375, 0.875, 0.1326], ["Si", 0.625, 0.125, 0.1326], ["Si", 0.875, 0.375, 0.1326], ["Si", 0.625, 0.625, 0.1326], ["Si", 0.875, 0.875, 0.1326], ["Si", 0.0007, 0.9973, 0.0853], ["Si", 0.2535, 0.25, 0.0888], ["Si", 0.0033, 0.4952, 0.0892], ["Si", 0.2499, 0.7504, 0.087], ["Si", 0.4969, 1.0, 0.0902], ["Si", 0.7528, 0.2495, 0.0852], ["Si", 0.5023, 0.4921, 0.0862], ["Si", 0.7522, 0.749, 0.0891], ["Si", 0.1299, 0.3735, 0.0445], ["Si", 0.3753, 0.1228, 0.0448], ["Si", 0.1298, 0.8732, 0.0386], ["Si", 0.3724, 0.6189, 0.0442], ["Si", 0.6266, 0.3696, 0.0368], ["Si", 0.8798, 0.1261, 0.039], ["Si", 0.618, 0.8722, 0.048], ["Si", 0.8774, 0.6183, 0.0461], ["Si", 0.0387, 0.2303, 0.9971], ["Si", 0.246, 0.019, 0.9962], ["Si", 0.0139, 0.7209, 0.0005], ["Si", 0.2309, 0.5141, 0.998], ["Si", 0.5134, 0.2169, 0.9957], ["Si", 0.7185, 0.0142, 0.0048], ["Si", 0.5254, 0.7182, 0.0047], ["Si", 0.7439, 0.5191, 0.9968], ["Hf", 0.3948, 0.08, 0.9008], ["Al", 0.4589, 0.8529, 0.7612], ["O", 0.5415, 0.0148, 0.7106], ["O", 0.4075, 0.8926, 0.5681], ["N", 0.6037, 0.905, 0.7899], ["O", 0.7075, 0.161, 0.5656], ["Al", 0.1663, 0.0447, 0.6041], ["Hf", 0.8021, 0.5182, 0.7874], ["O", 0.9007, 0.3434, 0.7948], ["O", 0.4702, 0.7368, 0.957], ["O", 0.8837, 0.7753, 0.5736], ["O", 0.5536, 0.0314, 0.6277], ["O", 0.2922, 0.9473, 0.6841], ["O", 0.7734, 0.2889, 0.4858], ["Hf", 0.0857, 0.4794, 0.9187], ["O", 0.0112, 0.3109, 0.9518], ["Al", 0.1657, 0.8509, 0.6708], ["Hf", 0.9526, 0.7267, 0.8316], ["O", 0.7906, 0.2606, 0.8916], ["O", 0.9478, 0.0862, 0.9307], ["O", 0.315, 0.2427, 0.8743], ["Al", 0.0085, 0.0018, 0.8203], ["Hf", 0.8705, 0.168, 0.6017], ["O", 0.1822, 0.2847, 0.7932], ["N", 0.3258, 0.9738, 0.9514], ["O", 0.7452, 0.9929, 0.8735], ["O", 0.572, 0.4221, 0.8965], ["O", 0.4504, 0.2372, 0.9462], ["O", 0.07, 0.9383, 0.7072], ["O", 0.4266, 0.6203, 0.6176], ["O", 0.8084, 0.5521, 0.6343], ["N", 0.2633, 0.4588, 0.9469], ["O", 0.1945, 0.7059, 0.6891], ["O", 0.022, 0.8982, 0.8695], ["Al", 0.9289, 0.0123, 0.6965], ["O", 0.477, 0.7356, 0.7178], ["Al", 0.2101, 0.0114, 0.7334], ["O", 0.1183, 0.372, 0.6985], ["O", 0.6178, 0.5152, 0.6836], ["O", 0.1469, 0.1306, 0.9846], ["Hf", 0.3009, 0.2336, 0.5546], ["O", 0.1275, 0.6347, 0.4586], ["Al", 0.0481, 0.1023, 0.5256], ["O", 0.945, 0.1304, 0.8461], ["Hf", 0.6291, 0.8364, 0.8536], ["O", 0.1318, 0.0384, 0.7847], ["O", 0.478, 0.2113, 0.5444], ["O", 0.8192, 0.293, 0.6454], ["Al", 0.7248, 0.5244, 0.5888], ["O", 0.7429, 0.7252, 0.488], ["O", 0.9847, 0.6191, 0.8901], ["O", 0.1037, 0.8971, 0.6202], ["N", 0.9756, 0.5727, 0.7969], ["O", 0.6527, 0.8872, 0.5555], ["Hf", 0.4352, 0.4404, 0.6335], ["O", 0.0649, 0.1576, 0.6301], ["O", 0.7241, 0.156, 0.8011], ["Al", 0.7829, 0.1382, 0.853], ["Al", 0.8555, 0.6538, 0.922], ["Al", 0.0902, 0.2248, 0.6816], ["O", 0.5545, 0.4487, 0.4937], ["O", 0.7933, 0.7621, 0.8842], ["Al", 0.6095, 0.6822, 0.6895], ["O", 0.9587, 0.0233, 0.5649], ["O", 0.6196, 0.135, 0.4603], ["Hf", 0.6797, 0.9418, 0.6728], ["Hf", 0.3028, 0.6378, 0.8362], ["O", 0.228, 0.2643, 0.496], ["Al", 0.7627, 0.854, 0.765], ["Al", 0.9419, 0.8982, 0.6001], ["Hf", 0.3882, 0.3835, 0.9044], ["O", 0.5942, 0.4774, 0.7842], ["N", 0.2544, 0.0135, 0.8623], ["O", 0.1808, 0.5107, 0.8626], ["Al", 0.5691, 0.5184, 0.8436], ["N", 0.8016, 0.5073, 0.9442], ["Hf", 0.5613, 0.0386, 0.5618], ["O", 0.7217, 0.7833, 0.7124], ["Al", 0.7792, 0.4361, 0.6696], ["Hf", 0.3127, 0.6359, 0.7281], ["Hf", 0.073, 0.4229, 0.816], ["Hf", 0.5142, 0.7521, 0.5896], ["Al", 0.3145, 0.9379, 0.522], ["O", 0.8824, 0.8886, 0.4541], ["N", 0.2041, 0.0576, 0.5454], ["O", 0.5365, 0.6796, 0.85], ["O", 0.2309, 0.1641, 0.7076], ["Hf", 0.5581, 0.1006, 0.7744], ["O", 0.7905, 0.4236, 0.5511], ["O", 0.4555, 0.0012, 0.4965], ["O", 0.0346, 0.0736, 0.472], ["N", 0.3813, 0.4735, 0.7042], ["Hf", 0.6281, 0.3295, 0.5347], ["O", 0.2331, 0.5207, 0.7748], ["O", 0.7551, 0.9293, 0.964], ["Al", 0.1836, 0.8644, 0.8654], ["O", 0.9786, 0.4614, 0.4852], ["O", 0.9634, 0.1662, 0.7128], ["Hf", 0.5447, 0.386, 0.7303], ["O", 0.4979, 0.9166, 0.8907], ["O", 0.605, 0.7863, 0.6438], ["O", 0.1428, 0.75, 0.8258], ["O", 0.0221, 0.3535, 0.8746], ["O", 0.3606, 0.9974, 0.7657], ["O", 0.1058, 0.6055, 0.9802], ["O", 0.3745, 0.3793, 0.448], ["O", 0.3568, 0.7404, 0.7842], ["Hf", 0.26, 0.3533, 0.7372], ["O", 0.31, 0.1213, 0.6153], ["O", 0.6412, 0.6284, 0.9946], ["Al", 0.7563, 0.7664, 0.5416], ["O", 0.6542, 0.6527, 0.5651], ["O", 0.62, 0.1149, 0.985], ["Hf", 0.2875, 0.1335, 0.8153], ["O", 0.7971, 0.4178, 0.7265], ["N", 0.8496, 0.9941, 0.6423], ["O", 0.4226, 0.2565, 0.7582], ["O", 0.9063, 0.8936, 0.7958], ["O", 0.5901, 0.4213, 0.5926], ["O", 0.6489, 0.2307, 0.7311], ["Al", 0.956, 0.2252, 0.9022], ["Al", 0.3915, 0.8355, 0.9261], ["Al", 0.8987, 0.3592, 0.5151], ["O", 0.9374, 0.7659, 0.956], ["O", 0.7927, 0.9964, 0.7283], ["O", 0.7407, 0.4974, 0.8496], ["O", 0.4745, 0.2755, 0.6672], ["O", 0.7724, 0.707, 0.7961], ["O", 0.9729, 0.2431, 0.5456], ["Al", 0.7336, 0.4125, 0.9], ["O", 0.2671, 0.8191, 0.4888], ["O", 0.4063, 0.4848, 0.8471], ["Hf", 0.4139, 0.1022, 0.6685], ["Hf", 0.875, 0.9316, 0.9176], ["Hf", 0.8257, 0.2376, 0.7505], ["O", 0.475, 0.1183, 0.8322], ["O", 0.3103, 0.3745, 0.5949], ["O", 0.2901, 0.7583, 0.8896]]}, "definitions": "The barrier for holes is the channel's valence edge less the insulator's, and that for electrons is the insulator's conduction edge less the channel's. By our own rule, the glass's valence edge passes over one filled level for every 20 anions, which in oxides usually puts it 0.2 to 0.7 eV under the highest, and with nitrogen can put it further. Its conduction edge passes over up to as many empty levels that are spread over fewer than ten atoms.", "run_times": ["r²SCAN and HSE06 on the channel's crystal in our DFT code (8 atoms): 26 s on 16 vCPUs (Intel Xeon).", "melt, quench and vibrations of the glass with PET-MAD, 6 runs (112 atoms): 1,191 to 1,265 s each on 4 vCPUs (Intel Xeon).", "r²SCAN relaxation of the glass in our DFT code, 6 runs (112 atoms): 150 to 450 s each on 16 vCPUs (AMD EPYC).", "levels of the glass in our DFT code, once with HSE06 and twice with dielectric-dependent PBE0, 6 runs (112 atoms): 351 to 1,227 s each on 16 vCPUs (AMD EPYC, Intel Xeon).", "melt and quench of the insulator on the channel with PET-MAD, 10 runs (226 atoms): 551 to 1,450 s each on 16 vCPUs (AMD EPYC, Intel Xeon).", "r²SCAN relaxation of the stack in our DFT code, 10 runs (226 atoms): 124 to 373 s each on 16 vCPUs (AMD EPYC, Intel Xeon)."]}